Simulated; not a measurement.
{"series": "The Σ17 (334)[1-10] symmetric tilt boundary in rock salt crystals", "what_changes": "the crystal", "about": "These values are gathered from the members' own records, and the series may have further members that aren't given here. A pair of members is compared in the methods that have both. The methods disagree on it if two put it in opposite orders, each by more than any stated margin, and it's otherwise too close to tell if one is within that margin. Signs are counted likewise. A percentage is null where the mean size is within the margin. Agreement between methods doesn't show that they're right.", "quantities": [{"quantity": "the boundary's energy, in J/m²", "methods_and_checks": [{"for": ["MgO"], "about": "DFT at 0 K in the DFT code, on the lowest form that a search with potentials found, but for any that was set aside. r²SCAN relaxed it, and HSE06 and PBEsol are single points, scaled to their own bulk volumes. The boundary has the crystal's own composition. The parted faces keep the boundary's repeat, or a small multiple of it, with no larger reconstruction, and may keep part of the boundary. A larger repeat or a further search may find a weaker cut. Too few measurements could be compared to pass or fail our energies of oxides' boundaries. The mean error of r²SCAN was 0.83 J/m² for 2 loosely measured polycrystals, MgO and Al₂O₃ (45% of their size). Two or three ordered boundaries stood for each."}, {"for": ["TiN"], "about": "DFT at 0 K in the DFT code, on the lowest form that a search with potentials found, but for any that was set aside. r²SCAN relaxed it, and PBEsol and RPBE are single points, scaled to their own bulk volumes. The boundary has the crystal's own composition. The parted faces keep the boundary's repeat, or a small multiple of it, with no larger reconstruction, and may keep part of the boundary. A larger repeat or a further search may find a weaker cut. Our energies of conducting compounds' boundaries have no lab check, as we found no usable measurement."}], "members": [{"member": "MgO", "r²SCAN": 2.31, "HSE06": 2.263, "PBEsol": 2.158}, {"member": "TiN", "r²SCAN": 2.291, "PBEsol": 2.331, "RPBE": 2.006}], "agreement": {"margin": 0.02, "all methods": {"on_each_member's_sign": {"agree": 2, "disagree": 0}, "on_each_pair's_order": {"agree": 0, "disagree": 0, "too_close_to_tell": 1}}, "PBEsol against r²SCAN": {"on_each_member's_sign": {"agree": 2, "disagree": 0}, "on_each_pair's_order": {"agree": 0, "disagree": 0, "too_close_to_tell": 1}, "mean_difference": -0.056, "mean_absolute_difference_as_percent_of_the_mean_size": 4.2, "mean_absolute_difference_in_changes_between_members_as_percent_of_their_mean_size": null}}}, {"quantity": "the work of separation, in J/m²", "methods_and_checks": [{"for": ["MgO"], "about": "DFT at 0 K in the DFT code, on the lowest form that a search with potentials found, but for any that was set aside. r²SCAN relaxed it, and HSE06 and PBEsol are single points, scaled to their own bulk volumes. The boundary has the crystal's own composition. The parted faces keep the boundary's repeat, or a small multiple of it, with no larger reconstruction, and may keep part of the boundary. A larger repeat or a further search may find a weaker cut. Too few measurements could be compared to pass or fail our energies of oxides' boundaries. The mean error of r²SCAN was 0.83 J/m² for 2 loosely measured polycrystals, MgO and Al₂O₃ (45% of their size). Two or three ordered boundaries stood for each."}, {"for": ["TiN"], "about": "DFT at 0 K in the DFT code, on the lowest form that a search with potentials found, but for any that was set aside. r²SCAN relaxed it, and PBEsol and RPBE are single points, scaled to their own bulk volumes. The boundary has the crystal's own composition. The parted faces keep the boundary's repeat, or a small multiple of it, with no larger reconstruction, and may keep part of the boundary. A larger repeat or a further search may find a weaker cut. Our energies of conducting compounds' boundaries have no lab check, as we found no usable measurement."}], "members": [{"member": "MgO", "r²SCAN": 2.9, "HSE06": 2.64, "PBEsol": 2.73}, {"member": "TiN", "r²SCAN": 3.7, "PBEsol": 3.87, "RPBE": 2.64}], "agreement": {"margin": 0.04, "all methods": {"on_each_member's_sign": {"agree": 2, "disagree": 0}, "on_each_pair's_order": {"agree": 1, "disagree": 0}}, "PBEsol against r²SCAN": {"on_each_member's_sign": {"agree": 2, "disagree": 0}, "on_each_pair's_order": {"agree": 1, "disagree": 0}, "mean_difference": 0.0, "mean_absolute_difference_as_percent_of_the_mean_size": 5.2, "mean_absolute_difference_in_changes_between_members_as_percent_of_their_mean_size": 42.5}}}, {"quantity": "the excess volume, in Å³/Å²", "methods_and_checks": [{"for": ["MgO"], "about": "DFT at 0 K in the DFT code, on the lowest form that a search with potentials found, but for any that was set aside. r²SCAN relaxed it, and HSE06 and PBEsol are single points, scaled to their own bulk volumes. The boundary has the crystal's own composition. The parted faces keep the boundary's repeat, or a small multiple of it, with no larger reconstruction, and may keep part of the boundary. A larger repeat or a further search may find a weaker cut. Too few measurements could be compared to pass or fail our energies of oxides' boundaries. The mean error of r²SCAN was 0.83 J/m² for 2 loosely measured polycrystals, MgO and Al₂O₃ (45% of their size). Two or three ordered boundaries stood for each."}, {"for": ["TiN"], "about": "DFT at 0 K in the DFT code, on the lowest form that a search with potentials found, but for any that was set aside. r²SCAN relaxed it, and PBEsol and RPBE are single points, scaled to their own bulk volumes. The boundary has the crystal's own composition. The parted faces keep the boundary's repeat, or a small multiple of it, with no larger reconstruction, and may keep part of the boundary. A larger repeat or a further search may find a weaker cut. Our energies of conducting compounds' boundaries have no lab check, as we found no usable measurement."}], "members": [{"member": "MgO", "r²SCAN": 0.4}, {"member": "TiN", "r²SCAN": 0.32}]}]}